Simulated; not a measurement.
{"formula": "CuHg2AlTe4", "space_group": "Pmn2_1", "property": "Seebeck coefficient against doping and temperature", "of": {"carriers": "electrons"}, "method": {"name": "Boltzmann equation at a constant relaxation time, on r²SCAN's bands with spin–orbit coupling and without rVV10", "program": "The DFT code and BoltzTraP2 26.3.1", "known_error": "In our tests on 18 doped crystals with gaps under 1 eV in r²SCAN, it missed 76 measured coefficients by 24 μV/K in the median, and nine in ten by under 100. Our checks add no k-points between the lines that a note describes, so a value can occasionally be off by several times what they show, above all where many bands cross near an edge, as in a supercell."}, "notes": ["The undoped values hang on the gap, and the coefficient above all on the assumption that electrons and holes have the same relaxation time. At 300 K they hold only for a perfect crystal, since a real one's defects can outnumber so few carriers.", "Each mass is that of one parabolic band with as many electrons and the same conductivity or Seebeck coefficient. Those are of the electrons alone, and count the undoped crystal's own among them.", "The values without an axis are for grains of all orientations side by side.", "While one sign of carrier conducts, the coefficient depends on how the relaxation time changes with energy, and not on its length. The second set of values has scattering in proportion to the density of states, which in doped crystals missed measurements by more, nearly always falling short, and sometimes had the wrong sign.", "Doping only moves the Fermi level in the static crystal's bands, which is crude at 10²¹ per cm³. Phonon drag and polarons are left out, and whether the crystal can be so doped or so heated isn't calculated.", "The remaining notes are on the crystal's structure and ground state.", "The ground state's two gaps alone don't show whether spin–orbit coupling has inverted the bands.", "r²SCAN+rVV10 puts Cu's and Ag's filled d levels too high, so such a compound's gap is typically 0.6 to 1.1 eV too narrow, and can close.", "With spin–orbit coupling a gap in r²SCAN+rVV10 is usually too narrow, unless the bands are inverted, so it needn't be nearer the real one than the gap without."], "caution": "Some of these results are doubtful; see the notes after them.", "structure": {"cell": {"a": 8.758, "b": 7.67, "c": 7.291}, "sites": [["Cu", "2a", 0, 0.1577, 0], ["Hg", "4b", 0.2475, 0.3282, 0.4918], ["Al", "2a", 0, 0.8324, 0.4999], ["Te", "2a", 0, 0.1446, 0.6475], ["Te", "2a", 0, 0.8524, 0.1398], ["Te", "4b", 0.244, 0.3191, 0.1053]], "relaxed_in": "r²SCAN+rVV10", "starting_structure": "a calculated one from the Alexandria database"}, "values": {"net_doping_per_cm3": [1e+18, 1e+19, 1e+20, 1e+21], "seebeck_coefficient_microvolt_per_K": {"300 K": [null, -48, -62, null], "600 K": [-233, -105, -105, null], "900 K": [-217, -179, -144, null]}, "seebeck_coefficient_with_scattering_by_density_of_states_microvolt_per_K": {"300 K": [null, -9, 59, null], "600 K": [null, -28, 65, null], "900 K": [-171, -63, 44, null]}, "seebeck_coefficient_by_axis_microvolt_per_K": {"a": {"300 K": [null, -48, -64, null], "600 K": [null, -106, -109, null], "900 K": [-209, -181, -150, null]}, "b": {"300 K": [-144, -48, -77, null], "600 K": [-232, -109, -127, null], "900 K": [-223, -194, -166, null]}, "c": {"300 K": [-147, -50, -43, null], "600 K": [-235, -102, -76, null], "900 K": [-219, -163, -110, null]}}, "conductivity_over_relaxation_time_1e18_per_ohm_m_s": {"300 K": [0.4, 2.7, 12, null], "600 K": [0.34, 2.4, 11, null], "900 K": [0.52, 2.0, 11, null]}, "conductivity_over_relaxation_time_by_axis_1e18_per_ohm_m_s": {"a": {"300 K": [null, 2.4, 11, null], "600 K": [null, 2.2, 11, null], "900 K": [0.48, 1.9, 10, null]}, "b": {"300 K": [0.37, 2.4, 13, null], "600 K": [0.32, 2.2, 13, null], "900 K": [0.49, 1.9, 12, null]}, "c": {"300 K": [0.46, 3.2, 12, null], "600 K": [0.4, 2.9, 11, null], "900 K": [0.59, 2.3, 9.8, null]}}, "undoped_seebeck_coefficient_microvolt_per_K": {"300 K": -486, "600 K": -262, "900 K": -192}, "undoped_seebeck_coefficient_with_scattering_by_density_of_states_microvolt_per_K": {"300 K": -606, "600 K": -294, "900 K": -196}, "undoped_seebeck_coefficient_by_axis_microvolt_per_K": {"a": {"300 K": null, "600 K": null, "900 K": -176}, "b": {"300 K": null, "600 K": -256, "900 K": -195}, "c": {"300 K": null, "600 K": -292, "900 K": -202}}, "undoped_conductivity_over_relaxation_time_1e18_per_ohm_m_s": {"300 K": null, "600 K": 0.075, "900 K": 0.41}, "undoped_conductivity_over_relaxation_time_by_axis_1e18_per_ohm_m_s": {"a": {"300 K": null, "600 K": null, "900 K": 0.38}, "b": {"300 K": null, "600 K": 0.07, "900 K": 0.39}, "c": {"300 K": null, "600 K": 0.083, "900 K": 0.45}}, "undoped_carriers_of_each_sign_per_cm3": {"300 K": 1600000000000000.0, "600 K": 1.9e+17, "900 K": 1.4e+18}, "fermi_level_above_the_conduction_band_bottom_eV": {"300 K": [0.05, 0.22, 0.48, null], "600 K": [0.01, 0.19, 0.45, null], "900 K": [-0.02, 0.14, 0.4, null]}, "conductivity_mass_in_electron_masses": {"300 K": [0.07, 0.1, 0.24, null], "600 K": [0.085, 0.12, 0.25, null], "900 K": [0.11, 0.14, 0.27, null]}, "seebeck_mass_in_electron_masses": {"300 K": [null, 0.076, 0.45, null], "600 K": [0.067, 0.089, 0.41, null], "900 K": [0.096, 0.13, 0.41, null]}, "highest_power_factor_over_relaxation_time_1e10_W_per_m_K2_s": {"300 K": null, "600 K": 17, "900 K": 31}, "doping_at_that_power_factor_per_cm3": {"300 K": null, "600 K": 2e+20, "900 K": 2e+20}, "seebeck_coefficient_at_that_power_factor_microvolt_per_K": {"300 K": null, "600 K": -101, "900 K": -125}, "with_a_coefficient_of_at_least_100_microvolt_per_K": {"highest_power_factor_over_relaxation_time_1e10_W_per_m_K2_s": {"300 K": null}, "doping_at_that_power_factor_per_cm3": {"300 K": null}, "seebeck_coefficient_at_that_power_factor_microvolt_per_K": {"300 K": null}}, "gap_of_these_bands_eV": 0.36}, "ground_state": {"method": "r²SCAN+rVV10", "program": "dft", "energy_above_hull_meV_per_atom": 7, "magnetic_order": "none"}, "notes_on_the_results": {"notes": ["The undoped crystal's own electrons and holes change the coefficient by 10 μV/K or more up to 10¹⁸ per cm³ at 900 K, and the second set's often at heavier doping and lower temperature too. Those values hang on the gap, and on giving electrons and holes the same relaxation time. r²SCAN usually makes a gap too narrow. HSE06 gives these bands a gap of 0.80 eV.", "The bands have a gap of 0.36 eV, against a gap of 0.54 eV without spin–orbit coupling.", "Within 0.3 eV of their bottom, the conduction bands have minima at Γ (one valley).", "The sums count the calculated bands' states within 1.2 eV of the band edges, with BoltzTraP2's limit on the Fermi function's argument (fd._FD_XMAX) set to 60. For the second set, our script finds the mean squared velocity at each energy in bins of 0.005 meV, on up to eight randomly shifted k-meshes.", "BoltzTraP2 interpolated the bands from 355 k-points that symmetry leaves distinct, and misses further points near the edges by about 1 meV. The crystal's lattice planes lie up to 8.8 Å apart, so each k-point near a band edge was put on a line of 12 across the zone, at right angles to those planes. As a check, the sums were repeated with lines of half as many, and with a Fourier series that is smoother from one line to the next, each time with other random shifts. That changes the given tables of Seebeck coefficients and conductivities by 5% or less, with a coefficient's size taken as at least 86 μV/K and at most 500. Any that it changes by over 5%, or doesn't give, is null, as is an axis's coefficient wherever its conductivity is. So is any mass or power factor that rests on one, or itself changes by over 10%, or whose best doping isn't settled.", "A Seebeck coefficient is also null where the Fermi level would lie over 0.5 eV beyond the gap, which wasn't calculated.", "The highest power factor is sought among the dopings of 10¹⁷ to 10²¹ per cm³ that give the coefficient the carriers' own sign, and leave the Fermi level within 0.5 eV of the gap. At 600 and 900 K it is still rising at one of those limits."]}, "run_times": {"this_property": ["r²SCAN single point, 2 runs (16 atoms): 10 s (24 k-points) and 51 s (96 k-points) on 4 vCPUs.", "r²SCAN single point with band energies (16 atoms, 48 k-points, bands at 74 k-points): 19 s on 16 vCPUs (Intel Xeon 6975P-C).", "r²SCAN single point with band energies (16 atoms, 48 k-points, bands at 4 k-points): 52 s on 4 vCPUs (Intel Xeon Platinum 8488C).", "r²SCAN+SOC single point with band energies, 4 runs (16 atoms, 36 k-points): from 28 s (bands at 9 k-points) to 67 s (bands at 68 k-points) on 16 vCPUs (AMD EPYC), summing to 2.6 min.", "r²SCAN+SOC single point with band energies, 2 runs (16 atoms, 36 k-points): 7.0 min (bands at 137 k-points) and 9.8 min (bands at 136 k-points) on 16 vCPUs (Intel Xeon).", "BoltzTraP2, band interpolation and Boltzmann transport, 3 runs (16 atoms, 18 bands): from 22 s to 37 s (both of those: 355 irreducible k-points) on 4 vCPUs (AMD EPYC), summing to 92 s.", "BoltzTraP2, band interpolation and search for valleys (16 atoms, 18 bands, 88 irreducible k-points): 6 s on 4 vCPUs (AMD EPYC).", "Together these used 5.5 vCPU-hours."]}}